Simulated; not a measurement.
{"material": "amorphous Al₄₆La₃₈Hf₁₆ oxide", "nominal_atomic_percent": {"Al": 17.83, "Hf": 6.2, "La": 14.73, "O": 61.24}, "how_its_cells_were_made": "The learned potential PET-MAD-S 1.6 cooled 6 melts of about 98 atoms (starting temperature 3500 to 4300 K) at 78 to 95 K/ps, with its pressure corrected to DFT's, to 45% of their starting temperature, and then to 300 K in a few ps. VASP, in r²SCAN+rVV10 without spin, then relaxed each glass's atoms and volume at 0 K. Springs kept the hot anions from pairing. So fast a quench leaves more disorder than a real glass has, and the composition may really crystallise or unmix.", "cell": "Number 1 of 6. One cell's values scatter about the glass's.", "atoms_in_the_cell": {"Al": 18, "Hf": 6, "La": 14, "O": 60}, "structure": {"method": "A learned potential's quench, last relaxed in r²SCAN+rVV10 by our DFT code.", "cubic_cell_side_angstrom": 10.952, "positions_angstrom": {"Al": [[9.15, 3.8, 5.34], [10.15, 6.41, 6.15], [0.03, 2.16, 8.53], [0.55, 9.2, 5.59], [7.26, 6.2, 6.18], [4.58, 5.19, 4.43], [10.84, 10.47, 10.31], [0.08, 10.42, 2.53], [6.33, 10.23, 3.95], [2.19, 5.16, 0.21], [0.89, 8.39, 8.29], [4.87, 9.83, 9.67], [9.53, 4.46, 0.95], [8.43, 8.98, 5.77], [1.91, 7.1, 4.26], [4.74, 4.88, 7.57], [2.94, 10.23, 0.79], [4.29, 3.55, 9.84]], "Hf": [[0.49, 5.04, 3.14], [7.78, 9.91, 0.94], [7.42, 5.18, 3.28], [8.47, 0.81, 6.68], [3.65, 7.1, 9.69], [9.44, 4.9, 8.69]], "La": [[4.68, 7.72, 2.24], [5.29, 2.38, 5.75], [0.94, 2.05, 4.82], [1.7, 4.84, 7.44], [4.54, 8.3, 6.67], [7.82, 8.5, 8.86], [7.6, 1.68, 9.93], [6.75, 5.39, 10.81], [8.7, 1.95, 2.81], [5.05, 2.19, 1.86], [2.68, 0.49, 8.01], [1.17, 2.2, 0.93], [3.22, 10.58, 4.0], [10.36, 7.52, 0.95]], "O": [[5.0, 9.23, 4.55], [0.33, 6.88, 7.53], [4.68, 10.25, 7.9], [3.58, 0.14, 10.24], [6.51, 9.43, 2.4], [2.89, 9.19, 2.27], [4.01, 4.38, 5.87], [0.64, 4.88, 1.04], [4.81, 5.23, 9.48], [8.79, 9.88, 7.25], [10.0, 8.18, 5.45], [9.37, 1.6, 8.25], [6.38, 5.03, 7.11], [1.78, 3.51, 3.15], [10.87, 8.8, 9.72], [9.33, 5.68, 10.58], [9.49, 5.63, 2.36], [9.51, 1.95, 5.46], [3.12, 0.83, 1.86], [7.85, 10.4, 4.86], [7.22, 0.97, 1.34], [4.06, 8.81, 0.02], [5.67, 2.97, 10.7], [8.12, 8.07, 0.16], [6.53, 6.32, 1.91], [6.11, 6.09, 4.67], [3.19, 1.2, 5.71], [6.55, 10.25, 10.17], [7.07, 8.0, 6.29], [0.81, 5.89, 5.09], [3.47, 6.27, 0.68], [0.78, 9.83, 7.19], [7.93, 3.91, 9.27], [9.55, 9.59, 2.09], [5.57, 0.88, 3.86], [2.6, 8.52, 8.66], [2.94, 3.55, 0.01], [10.91, 1.2, 2.7], [7.6, 3.43, 4.49], [9.84, 2.76, 0.77], [8.67, 5.73, 5.08], [7.76, 3.97, 1.59], [8.68, 6.49, 7.57], [5.49, 7.95, 9.02], [6.79, 1.49, 7.28], [3.45, 6.4, 3.91], [4.02, 3.22, 8.14], [0.63, 10.32, 4.23], [2.15, 8.46, 5.31], [0.92, 7.08, 2.8], [0.72, 0.93, 9.62], [9.16, 10.8, 10.57], [0.1, 3.78, 9.17], [10.24, 3.71, 3.96], [0.95, 10.34, 0.87], [5.26, 4.0, 3.32], [1.14, 2.3, 7.19], [1.92, 5.91, 9.6], [10.1, 4.49, 6.7], [3.65, 6.31, 7.57]]}}, "density": {"method": "The volume that VASP's r²SCAN+rVV10 gave after the learned potential's quench.", "known_error": "It was 4% from the measured density (root mean square) in 45 oxide glasses and dense films.", "g_per_cm3": 5.64}, "thermal_conductivity": {"method": "Calculated by the harmonic theory of Allen and Feldman, in r²SCAN+rVV10 without spin, by our plane-wave PAW DFT code. That relaxed the cell's atoms again at its volume, to 0.003 eV/Å, and found its force constants by perturbation theory, at 500 eV and Γ. They were interpolated to 4×4×4 wavevectors, with the long-ranged forces of the Born charges. A mode's diffusivity sums its couplings to the others by the heat flux, and we gave that sum's delta function a Gaussian's standard deviation of 1.2 meV, which is four spacings of the lower half of the modes. The modes have Bose–Einstein statistics, and the structure is frozen at every temperature. Anharmonicity, the long free paths of sound waves, any electrons' heat and a film's interfaces are left out.", "known_error": "It usually reads low, and it failed its check on films. For about 55 bulk oxide glasses at room temperature, it gave a median 0.8 of the measured value, and 0.65 to 1.1 for eight in ten. About a quarter of those were measured as diffusivities, which we multiplied by our own heat capacities. For 19 oxide and nitride films the median was 0.8 too, but that range was 0.5 to 1.6, and it predicted the changes between one laboratory's films no better than assuming none. In–Zn and In–Ga–Zn oxides read 0.45 to 0.75, and no oxide of Hf or Zr could be checked. Other temperatures are nearly unchecked, and the cold values can be much lower still, as Si₃N₄'s was at 100 K.", "at_300_k_w_per_m_k": 0.754, "along_x_y_and_z_at_300_k_w_per_m_k": [0.74, 0.725, 0.799], "by_temperature_w_per_m_k": {"100 K": 0.356, "150 K": 0.505, "200 K": 0.617, "250 K": 0.697, "300 K": 0.754, "400 K": 0.827, "500 K": 0.867, "600 K": 0.892}}, "dielectric_response": {"method": "Perturbation theory in r²SCAN+rVV10 by our DFT code, on a shifted 2×2×2 mesh, with the ions' part from the harmonic modes at Γ. One soft mode can dominate that part in a cell.", "known_error": "These weren't themselves checked against measurements. In 356 oxide cells both constants were a median 2% above those of a method in VASP, whose static constant erred by about 25% against measured oxides. That one was 1.6 to 1.8 times too high for five of nine films with much La or Zr, and only 0.4 to 0.6 of the four highest measured constants, those of Nb₂O₅, SrTa₂O₆, LaLuO₃ and a bismuth borate.", "electronic_dielectric_constant": 3.64, "static_dielectric_constant": 17.6, "mean_born_charges_e": {"Al": 2.75, "Hf": 4.46, "La": 4.07, "O": -2.22}}, "run_times": ["r²SCAN+rVV10 relaxation, perturbation theory with a field and Allen–Feldman sums in our DFT code (98 atoms): 498 s on 16 vCPUs (AMD EPYC)."]}